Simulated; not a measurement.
{"formula": "Cs2AgCuF6", "space_group": "I4/mmm", "property": "orbital make-up of the electronic states", "method": {"name": "r²SCAN+U (U = 3 eV on Cu), with Löwdin's projections of the states", "program": "our DFT code", "known_error": "In our tests on eleven compounds of Cr to Ni, VASP's U, which acts on other orbitals than our DFT code's, gave the d states 1 to 9 points more of the valence edge, in one made the lowest empty state another band's, and moved the d states' centre up by up to 0.4 eV and the anion's p down by up to 0.6 in the five where those were compared, while another choice of orbitals often changes a share by 10 to 60% of itself."}, "notes": ["Our DFT code projects the states on free atoms' orbitals, made orthogonal by Löwdin's method, and our own script averages over energy, so counts and shares are approximate.", "A shell's centre is the mean energy of the middle 80% of its filled states, over all its element's atoms, and its marks are the means around their 10% and 90% points. Its count includes its share of the bonds, so a formally empty shell has one too.", "What a shell has below the lowest energy that is counted, as in the 2s bands of N, O and F, is left out, so its count can be short.", "Energies are from the valence-band top, and states are counted down to −12 eV, or −17 for Cs 5p. A shell may have gaps between its marks, so its centre is a mean and needn't be a level. Weight in a distant band can pull a mark far out, and the centre too.", "The U lowers the filled states of the shell that it acts on and raises the empty ones, so these figures depend on its size.", "The shares of the highest filled and the lowest empty state are means over any states that are degenerate with them. Those within 0.3 eV can differ, since a flatter band nearby can outweigh that state.", "The rest of the states lies in shells that aren't named, such as most elements' outer s, or in no orbital, as between the atoms. Most metals' empty p shells aren't projected on, so their neighbours' counts and shares take in part of that weight.", "The empty d shell of Cs isn't projected on, so the other atoms' shares take in part of that weight.", "These states are calculated without spin–orbit coupling, which would split Cs 5p.", "The remaining notes are on the crystal's structure and ground state.", "r²SCAN+U can choose the wrong magnetic order, or give one to a crystal that really has none.", "Where Cu is beyond divalent, the gap and the moments can be false: r²SCAN with a U gave both to LaCuO₃, whose films are paramagnetic metals (Wang et al., arXiv:2504.07369, 2025)."], "caution": "The crystal's structure or ground state is in some doubt; see the notes after the results.", "values": {"filled_shells": {"Cs 5p": {"electrons_per_atom": 6.0, "centre_eV": -5.71, "lower_mark_eV": -6.3, "upper_mark_eV": -3.6}, "Ag 4d": {"electrons_per_atom": 9.4, "centre_eV": -2.73, "lower_mark_eV": -5.0, "upper_mark_eV": -1.2}, "Cu 3d": {"electrons_per_atom": 9.1, "centre_eV": -3.39, "lower_mark_eV": -5.6, "upper_mark_eV": -1.5}, "F 2p": {"electrons_per_atom": 5.7, "centre_eV": -2.93, "lower_mark_eV": -5.2, "upper_mark_eV": -1.6}}, "shares_within_0.3_eV_of_the_valence_band_top_percent": {"F 2p": 54, "Ag 4d": 32, "Cu 3d": 13, "the rest": 1}, "shares_within_0.3_eV_of_the_conduction_band_bottom_percent": {"Ag 4d": 53, "F 2p": 37, "Cu 3d": 4, "the rest": 6}, "shares_of_the_highest_filled_state_percent": {"F 2p": 55, "Ag 4d": 30, "Cu 3d": 13, "the rest": 1}, "shares_of_the_lowest_empty_state_percent": {"Ag 4d": 58, "F 2p": 32, "Cu 3d": 1, "the rest": 9}}, "structure": {"cell": {"a": 6.1, "c": 8.943}, "sites": [["Cs", "4d", 0, 0.5, 0.25], ["Ag", "2a", 0, 0, 0], ["Cu", "2b", 0, 0, 0.5], ["F", "4e", 0, 0, 0.2293], ["F", "8h", 0.278, 0.278, 0]], "relaxed_in": "r²SCAN+U (U = 3 eV on Cu)", "starting_structure": "a calculated one from the Open Quantum Materials Database"}, "ground_state": {"method": "r²SCAN+U", "program": "our DFT code", "energy_above_hull_meV_per_atom": 9, "magnetic_order": "antiferromagnetic"}, "notes_on_the_results": {"notes": ["The highest energy at which Cs 5p holds most of the states is −5.53 eV, with no empty range between that and the next filled states.", "The remaining notes are on the crystal's structure and ground state.", "The electrons with a U may settle in several states, and this is the lowest that a search found in this cell.", "The crystal has moments on Ag, which has no U, and in our tests on such compounds so narrow a gap in r²SCAN+U was typically a seventh of HSE06's."]}, "run_times": {"this_property": ["Our DFT code, r²SCAN+U single point with density of states (20 atoms, 100 k-points, 567-point k-mesh for the density of states, spin-polarised): 60 s on 16 vCPUs (Intel Xeon)."]}}